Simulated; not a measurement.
{"formula": "CoAl3", "space_group": "Pnma", "property": "surface energy and work function", "of": {"face": "(1 0 0)", "termination": "Al, with Co at 1.04 Å beneath it as cut"}, "method": {"name": "r²SCAN on a slab", "program": "dft", "known_error": "In our r²SCAN tests, work functions were 0.2 eV too low on average and up to 0.7 (37 faces of 16 crystals), and five elements' mean surface energies within 21% of measurement; compounds' are untested."}, "notes": ["The slab has no spin, so any moment that Co would take up at the face is left out.", "The surface stress is rough: in our test on one face of a metal, it went from 0.8 to 1.9 N/m with the mesh and the thickness.", "The cut isn't flat, but goes round some atoms.", "The cut breaks 30.4 Al–Al (2.63 to 2.87 Å) and 18.2 Co–Al (2.45 to 2.48 Å) bonds per nm², for the two new faces together.", "The slab is bare and stoichiometric. A learned potential (PET-OMat) chose its cut and starting positions, from which r²SCAN relaxed it. A reconstruction may have been missed, and no other thickness was tried.", "The remaining notes are on the crystal's structure and ground state.", "r²SCAN puts the magnetic metals Cr, Fe and Co too low in energy beside many of their compounds, so one that has been made can seem unstable, most of all where that element is among its competing phases."], "caution": "The crystal's structure or ground state is in some doubt; see the notes after the results.", "structure": {"cell": {"a": 6.827, "b": 7.348, "c": 4.475}, "sites": [["Co", "4c", 0.136, 0.25, 0.0609], ["Al", "4c", 0.4834, 0.25, 0.9269], ["Al", "8d", 0.1682, 0.5675, 0.9097]], "relaxed_in": "r²SCAN", "starting_structure": "a calculated one from the Alexandria database", "slab": {"atoms": 32, "thickness_A": 13.7, "surface_cell": {"a": 4.47, "b": 7.35, "gamma": 90.0}}}, "values": {"surface_energy_J_per_m2": 1.71, "work_function_eV": 4.33, "tensile_surface_stress_averaged_over_directions_N_per_m": 1.7, "outer_atoms_move_out_from_slab_middle_A": {"Al": -0.21}}, "ground_state": {"method": "r²SCAN", "program": "dft", "energy_above_hull_meV_per_atom": 16, "magnetic_order": "none"}, "notes_on_the_results": {"notes": ["The remaining notes are on the crystal's structure and ground state.", "The crystal lies 16 meV per atom above another structure of this formula, one built by analogy with a form of IrAl₃, in space group P6_3/mmc."]}, "run_times": {"this_property": ["The learned potential PET-OMat, first guess at the structure, which DFT may not use (16 atoms): 14 s on 4 vCPUs (AMD EPYC).", "The learned potential PET-OMat, screening and relaxations of candidate slabs, 4 runs (at most 112 atoms): from 36 s (1 face) to 4.3 min (13 faces) on 16 vCPUs, summing to 7.5 min.", "r²SCAN relaxation in a fixed cell, 3 runs (cell with vacuum): from 21 s (32 atoms, 45 k-points, 5 steps) to 56 s (48 atoms, 30 k-points, 7 steps) on 16 vCPUs (AMD EPYC), summing to 99 s.", "r²SCAN single point, 6 runs: from 17 s (16 atoms, 1,040 k-points) to 53 s (48 atoms, 64 k-points, cell with vacuum) on 16 vCPUs (AMD EPYC), summing to 2.6 min.", "Together these used 3.2 vCPU-hours.", "These runs were for 3 cuts of its faces together."]}}